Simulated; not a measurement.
{"formula": "Sr2CoMoO6", "space_group": "C2/m", "property": "core-level shift in X-ray photoemission", "of": {"line": "O 1s", "reference": "IrO₂, in space group 136"}, "method": {"name": "r²SCAN without a U or spin–orbit coupling, with a core electron taken out of one atom in a supercell of 60 atoms, and the valence electrons relaxed (ΔSCF). Our own script subtracts the reference crystal's result", "program": "VASP 6.6.1, with our DFT code and pydefect 0.10.1 for a charged supercell's images", "known_error": "Our only tests on magnets were ten lines of Fe, Co, Ni, NiO, Co₃Sn₂S₂, CuBi₂O₄ and VN (to which r²SCAN gives moments), of which divalent Cu's lay 1.5 eV below the measured one, and the others from 0.7 below to 0.4 above, while in ionic oxides without moments most lines were about 1 eV too high."}, "notes": ["The spins were started in the crystal's antiferromagnetic order, but without its U. The reference, IrO₂, is calculated with no moments allowed, so any shift includes what the moments themselves do.", "The hole leaves the supercell charged. The screening part includes a correction of +0.39 eV for its periodic images, with the electrons' permittivity of 5.9 that our DFT code gives in PBEsol+U.", "Counted from the valence band's top, as the known error's measurements of such crystals are too, a shift tells as much of that top as of the atom's charge. Counted from the Fermi level, as most spectra are, the line would lie higher by up to that top's real distance from the conduction band. The top is r²SCAN's, whose error differs between kinds of state, so a small shift between two crystals with unlike tops may be the functional's.", "The sites of O are numbered as the structure lists them, and a value without a site is the mean over its atoms.", "A positive shift is a higher binding energy than the reference's. The initial-state part is from the level's depth in the ground state, and the screening part is positive where the hole is screened less well than in the reference. Satellites, vibrations and surfaces are left out.", "The level's depth is from the crystal's own cell, and the screening part from two runs of the supercell with the same settings, with the hole and without. There the hole's atom is a species of its own, and the others may have softer PAW files.", "The reference was calculated at its measured structure.", "The remaining notes are on the crystal's structure and ground state.", "In our tests on oxides, the gap in r²SCAN with a U missed measured ones by 0.5 eV on average, and was about as often too wide as too narrow.", "r²SCAN+U can choose the wrong magnetic order, or give one to a crystal that really has none.", "With a U, an order of the d orbitals can distort a crystal far more than it really does."], "structure": {"cell": {"a": 9.689, "b": 5.58, "c": 5.632, "beta": 125.52}, "sites": [["Sr", "4i", 0.2512, 0, 0.7553], ["Co", "2a", 0, 0, 0], ["Mo", "2d", 0, 0.5, 0.5], ["O", "4i", 0.2602, 0, 0.3149], ["O", "8j", 0.0289, 0.2593, 0.7677]], "relaxed_in": "r²SCAN+U (U = 2.3 eV on Co and 2.7 eV on Mo)", "starting_structure": "a calculated one from the Materials Project"}, "values": {"binding_energy_from_the_valence_band_top_eV": 529.19, "binding_energy_shift_eV": -0.81, "initial_state_part_eV": -1.73, "screening_part_eV": 0.93, "binding_energy_from_the_valence_band_top_by_site_eV": {"O1": 529.2, "O2": 529.19}, "binding_energy_shift_by_site_eV": {"O1": -0.8, "O2": -0.81}, "initial_state_part_by_site_eV": {"O1": -1.71, "O2": -1.74}, "screening_part_by_site_eV": {"O1": 0.92, "O2": 0.93}, "counted_from": "the valence band's top", "reference_counted_from": "the Fermi level"}, "ground_state": {"method": "r²SCAN+U", "program": "our DFT code", "energy_above_hull_meV_per_atom": 0, "magnetic_order": "antiferromagnetic"}, "notes_on_the_results": {"notes": ["The remaining notes are on the crystal's structure and ground state.", "The crystal's relaxation began in space group Fm-3m with 10 atoms in the primitive cell, and didn't keep that symmetry."]}, "run_times": {"this_property": ["Our DFT code, PBEsol+U DFPT permittivity and Born charges with their ground state (20 atoms, 147 k-points, further k-points of its own for the field's response, spin-polarised): 5.0 min on 16 vCPUs (AMD EPYC).", "pydefect, image-charge correction: 2 s on 4 vCPUs (Intel Xeon).", "Its runs, timed or not, include those on its reference."]}}